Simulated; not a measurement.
{"formula": "La2O2(SO4)", "space_group": "C2/c", "property": "point defect", "of": {"defect": "Mg on La's site"}, "method": {"name": "r²SCAN supercell at one k-point, searched from several starting structures in PBEsol, corrected for its size, and set against HSE06's band edges", "program": "VASP 6.6.1, with our DFT code for the band edges and the permittivity, and pydefect 0.10.1 for the correction", "known_error": "Twenty-four acceptors' levels were 0.26 eV from measured ones on average, and mostly too deep; formation energies were 0.5 eV off for Schottky and Frenkel pairs, nearly all in halides, and a like calculation of neutral oxygen vacancies was 0.8 eV off."}, "notes": ["Charges from +3 to −1 were calculated, in a supercell of 72 atoms whose images lie 9.6 Å apart. There, at one mean-value k-point, away from Γ, VASP relaxed 14 defect structures with PBEsol, and then, with r²SCAN, the best at each charge that the defect held. A relaxation stops, often at its first step in the second functional, once it is predicted to gain under 4 meV more in the first or 8 meV in the second, and that gain is counted. One that runs out of steps may have up to 50 meV left. The size correction (after Kumagai and Oba) uses a static permittivity of 10.3 to 17.3 by axis.", "This Mg has no valence electron left to give once the defect's charge is −1, so at +1 the further holes are on the host's atoms. Only the nearest neighbours are listed, so longer bonds may be left out. HSE06 often makes so wide a gap too narrow, by a few tenths of an eV or, in the widest, by over 2 eV, so levels may lie further from one edge or both than is given, and one just inside the true gap may be missed. The edges' error also passes into the formation energies of charged states, and of those with a shallow or localised carrier.", "The remaining notes are on the crystal's structure and ground state.", "The gap in r²SCAN is typically 20 to 30% too narrow, by our tests."], "caution": "Some of these results are doubtful; see the notes after them.", "values": {"host_band_gap_eV": 6.79, "stable_charges": [2, 1, -1], "transition_levels": [{"charges": "+2/+1", "above_valence_band_eV": 0.95, "below_conduction_band_eV": 5.84}, {"charges": "+1/-1", "above_valence_band_eV": 1.35, "below_conduction_band_eV": 5.44}], "formation_energy_with_fermi_level_at_valence_band_top_eV": {"+2": 0.28, "+1": 1.23, "0": 2.93, "-1": 3.93}, "formation_energy_with_fermi_level_in_mid_gap_eV": 0.54, "growth_for_these_energies": {"favours_the_defect": "most", "chemical_potentials_from_elements_at_0_K_eV": {"Mg": -4.85, "La": -8.27}, "in_equilibrium_with": ["O₂ gas at 1000 K and 1 bar", "solid MgO from the Materials Project", "solid MgSO₄ from the Materials Project"]}, "unpaired_electrons": {"+2": 1, "+1": 0, "-1": 0}}, "structure": {"cell": {"a": 14.409, "b": 4.288, "c": 8.389, "beta": 107.05}, "sites": [["La", "8f", 0.1673, 0.0057, 0.0836], ["S", "4e", 0, 0.442, 0.25], ["O", "8f", 0.001, 0.2387, 0.3941], ["O", "8f", 0.0888, 0.3657, 0.7931], ["O", "8f", 0.2473, 0.4869, 0.6236]], "relaxed_in": "r²SCAN", "starting_structure": "a calculated one from the Materials Project"}, "ground_state": {"method": "r²SCAN", "program": "our DFT code", "energy_above_hull_meV_per_atom": 0, "magnetic_order": "none"}, "notes_on_the_results": {"notes": ["Aligned by the mean electrostatic potential, HSE06's valence-band top lies 0.68 eV below r²SCAN's, and its conduction-band bottom 0.79 eV above r²SCAN's, whose gap is 5.33 eV with the supercell's settings. Unless it is said below, a deep level stays put while those edges move, so its depth changes by that edge's shift.", "The level (+1/−1) takes more than one electron at once (negative U), and there the charge 0 lies 0.35 eV higher.", "At a charge of −1, it has 5 O at 2.06 to 2.47 Å, where La had 8 O at 2.38 to 2.84 Å (of which 4 O are now 3.40 to 3.63 Å away), and lies 0.9 Å off the site. At a charge of +1, it has 5 O at 2.01 to 2.93 Å, where La had 8 O at 2.38 to 2.84 Å (of which 3 O are now 2.69 to 3.24 Å away), and lies 0.5 Å off the site, and one O atom has moved 1.3 Å towards the defect's site, and two O have formed a bond of 1.50 Å. At a charge of +2, with one unpaired electron and 92% of the atoms' spin on two O, it has 6 O at 1.99 to 2.99 Å, where La had 8 O at 2.38 to 2.84 Å (of which 2 O are now 2.82 to 3.19 Å away), and lies 0.7 Å off the site, and one O atom has moved 1.4 Å towards the defect's site, and two O have formed a bond of 1.34 Å.", "The following capture's numbers are only for information, and aren't settled, since its level may in truth be shallow. At a charge of 0 the defect can capture an electron from the conduction-band bottom, which frees 5.79 eV. The atoms then move, by 7.9 amu^½ Å in mass-weighted distance, and give 1.71 eV to phonons, so the emission peaks at 4.08 eV. Of that relaxation, 0.37 eV is the correction for the cell's size, mostly for the ions' polarisation beyond it. The motion and its forces are only those within the cell. By the forces that set off that motion, the phonons' mean energy is 48 meV, and so the Huang–Rhys factor is 36. That makes the band 0.67 eV wide at half its height in the cold, and 0.79 eV at 300 K. The two states' parabolas cross 2.4 eV up, which is the classical barrier to capture without light. Any error in HSE06's gap passes into these energies. This capture is at the level (0/−1), 1.00 eV above the valence-band top and 5.79 eV below the conduction-band bottom. That isn't among the levels above, since the state at a charge of 0 misses being stable by 0.35 eV where it comes nearest. In that state, with one unpaired electron and 91% of the atoms' spin on two O, it has 5 O at 2.06 to 2.22 Å, where La had 8 O at 2.38 to 2.84 Å (of which 3 O are now 3.16 to 3.36 Å away), and lies 0.5 Å off the site, and 2 O atoms have moved 0.9 Å towards the defect's site.", "Much of the conduction-band bottom lies on La, whose 4f levels r²SCAN misplaces, so the defect's levels are less sure than usual.", "With the Fermi level at the valence-band top, the formation energy is 1.74 eV at a charge of +3. By these runs that charge is never stable, and in a larger cell the defect may not keep it.", "O₂ is taken as no richer than at 1000 K and 1 bar, and all else is at 0 K. With the Fermi level less than 2.86 eV below the conduction-band bottom its energy is below zero, so it would form until it had pushed the Fermi level back."]}, "run_times": {"this_property": ["Our DFT code, r²SCAN single point (18 atoms, 36 k-points): 9 s on 4 vCPUs (AMD EPYC).", "Our DFT code, HSE06 single point with band energies (18 atoms, 30 k-points, bands at 3 k-points): 90 s on 16 vCPUs (AMD EPYC).", "Our DFT code, r²SCAN single point with band energies (18 atoms, 80 k-points, bands at 4 k-points): 16 s on 4 vCPUs (AMD EPYC).", "Our DFT code, r²SCAN DFPT Γ-point phonons, permittivity and Born charges with their ground state (18 atoms, 36 k-points, further k-points of its own for the field's response): 34 s on 16 vCPUs (AMD EPYC).", "pydefect, finite-size charge corrections, 17 runs: 2 to 3 s each on 4 vCPUs, summing to 46 s.", "Its runs, timed or not, include those on the perfect crystal, and any on an element, but not those behind its hull of competing phases."]}}